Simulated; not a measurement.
{"formula": "C15H20N4", "space_group": "C2/m", "property": "spin–orbit splittings at the band edges", "method": {"name": "r²SCAN with spin–orbit coupling", "program": "dft", "known_error": "In our tests on 11 semiconductors with no atom heavier than tellurium, r²SCAN's split-off energies were typically 5% under the measured ones (in Carrier and Wei, arXiv:cond-mat/0403409), while its gaps are usually too narrow, and its spin splittings have had only one test against measurement (Sakano et al., arXiv:1205.3005)."}, "notes": ["The bands, and so the gap, were made self-consistent with spin–orbit coupling, with no atom moved.", "The crystal has an inversion, which with time reversal keeps every level twofold, so no band's spins are split.", "Coordinates of k are in the reciprocal axes of the conventional cell.", "The remaining notes are on the crystal's structure and ground state.", "In a crystal of molecules, the gap in r²SCAN+rVV10 was typically 35 to 45% narrower than by G₀W₀ in our tests."], "structure": {"cell": {"a": 8.243, "b": 10.042, "c": 14.006, "beta": 97.66}, "sites": [["C", "4i", 0.081, 0, 0.1928], ["C", "8j", 0.0044, 0.1127, 0.2463], ["C", "8j", 0.0592, 0.0774, 0.3533], ["C", "8j", 0.1265, 0.4235, 0.6489], ["C", "8j", 0.18, 0.0774, 0.7701], ["C", "8j", 0.2165, 0.3758, 0.136], ["C", "8j", 0.2231, 0.0765, 0.9572], ["C", "8j", 0.2288, 0.1246, 0.4008], ["H", "4i", 0.0428, 0, 0.1158], ["H", "4i", 0.2137, 0, 0.2029], ["H", "8j", 0.0298, 0.1164, 0.6025], ["H", "8j", 0.0134, 0.3854, 0.6085], ["H", "8j", 0.0304, 0.2148, 0.2269], ["H", "8j", 0.1032, 0.1203, 0.9619], ["H", "8j", 0.1347, 0.3817, 0.7213], ["H", "8j", 0.1932, 0.3859, 0.9817], ["H", "8j", 0.2004, 0.268, 0.1354], ["H", "8j", 0.2398, 0.1164, 0.7108], ["H", "8j", 0.2314, 0.2321, 0.4115], ["N", "8j", 0.0533, 0.4378, 0.137], ["N", "8j", 0.2516, 0.0621, 0.4977]], "relaxed_in": "r²SCAN+rVV10", "starting_structure": "a measured one from the Crystallography Open Database"}, "values": {"r²SCAN_gap_without_the_coupling_eV": 2.38, "r²SCAN_gap_with_the_coupling_eV": 2.38, "valence_top_at": "near k = (0.38, 0.12, 0.33)", "conduction_bottom_at": "zone-boundary point k = (0, 1, 0)", "valence_spin_splitting_meV": 0, "valence_spin_splitting_coefficient_α_eV_Å": 0, "conduction_spin_splitting_meV": 0, "conduction_spin_splitting_coefficient_α_eV_Å": 0}, "ground_state": {"method": "r²SCAN+rVV10", "program": "dft", "energy_above_hull_meV_per_atom": 217, "magnetic_order": "none"}, "notes_on_the_results": {"notes": ["Without the coupling, neither edge is a threefold level that lies clear of the other bands, so no split-off energy is given."]}, "run_times": {"this_property": ["r²SCAN single point, 2 runs (78 atoms): 6 s (18 k-points) and 22 s (72 k-points) on 16 vCPUs (Intel Xeon).", "r²SCAN single point with band energies, 3 runs (78 atoms, 18 k-points): from 13 s (bands at 54 k-points) to 30 s (bands at 51 k-points) on 16 vCPUs, summing to 59 s.", "r²SCAN+SOC single point with band energies (78 atoms, 18 k-points, with a search for the band edges over many further k-points): 31 s on 16 vCPUs (Intel Xeon).", "Together these used 31 vCPU-minutes."]}}